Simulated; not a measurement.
{"formula": "Na5LiNi2(CO3)2(PO4)2", "space_group": "Pm", "property": "altermagnetism and spin splitting", "method": {"name": "r²SCAN+U (U = 2.4 eV on Ni)", "program": "dft", "known_error": "Its classing of a given order agreed with a second analysis for all 137 antiferromagnets in our tests, so it is as sure as the calculated order and structure."}, "notes": ["The remaining notes are on the crystal's structure and ground state.", "In our tests on oxides of divalent Mn or Ni, the gap in r²SCAN with a U was mostly too narrow, by up to 1.8 eV.", "r²SCAN+U can choose the wrong magnetic order, or give one to a crystal that really has none."], "structure": {"cell": {"a": 5.084, "b": 6.598, "c": 8.695, "beta": 92.28}, "sites": [["Na", "1a", 0, 0, 0], ["Na", "2c", 0.0291, 0.2572, 0.6507], ["Na", "2c", 0.5114, 0.2435, 0.1865], ["Li", "1b", 0.5465, 0.5, 0.8111], ["Ni", "1a", 0.5506, 0, 0.5727], ["Ni", "1b", 0.9872, 0.5, 0.2635], ["C", "1a", 0.4909, 0, 0.8558], ["C", "1b", 0.0706, 0.5, 0.9699], ["P", "1a", 0.0505, 0, 0.3327], ["P", "1b", 0.4869, 0.5, 0.505], ["O", "1a", 0.2864, 0, 0.763], ["O", "1a", 0.3524, 0, 0.3659], ["O", "1a", 0.4685, 0, 0.0013], ["O", "1a", 0.7186, 0, 0.7955], ["O", "1a", 0.9133, 0, 0.486], ["O", "1b", 0.1565, 0.5, 0.8334], ["O", "1b", 0.1864, 0.5, 0.4692], ["O", "1b", 0.2377, 0.5, 0.0863], ["O", "1b", 0.6277, 0.5, 0.3526], ["O", "1b", 0.8224, 0.5, 0.9952], ["O", "2c", 0.562, 0.3158, 0.6078], ["O", "2c", 0.9744, 0.1868, 0.2329]], "relaxed_in": "r²SCAN+U (U = 2.4 eV on Ni)", "starting_structure": "a calculated one from the Materials Project"}, "values": {"is_altermagnet": false, "largest_spin_moment_within_a_sphere_μB": 1.71}, "ground_state": {"method": "r²SCAN+U", "program": "dft", "energy_above_hull_meV_per_atom": 13, "magnetic_order": "antiferromagnetic"}, "notes_on_the_results": {"notes": ["In the calculated order, spins are opposed in half of the Ni1–Ni2 pairs at 4.85 Å and in half at 5.07 Å. An element's sites are numbered as they come in the structure. The real crystal's pattern can be another.", "It isn't an altermagnet, since a translation takes one spin's atoms to the other's, which makes the two spins' bands the same at every k-point. None of the orders that were searched is one."]}}